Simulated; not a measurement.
{"formula": "AcBi3S6", "space_group": "P2_1/m", "property": "point defect", "of": {"defect": "Sn on Bi's site", "site": ["Bi", "2e", 0.0551, 0.25, 0.1645]}, "method": {"name": "HSE06 supercell at one k-point, with the atoms held where r²SCAN+rVV10 left them after a search in PBEsol, and corrected for its size", "program": "VASP 6.6.1, with our DFT code for the band gap and the permittivities, and pydefect 0.10.1 for the correction", "known_error": "Twenty donors' levels were 0.13 eV from measured ones on average, but the eight deeper than 0.1 eV were 0.3 off and the worst 1.2."}, "notes": ["Only the nearest neighbours are listed, so longer bonds may be left out.", "The remaining notes are on the crystal's structure and ground state.", "Without spin–orbit coupling, the gap in r²SCAN+rVV10 of a compound of Pb, Bi or Po can be far wider than the real one, as it is in PbTe and Bi₂Te₃.", "With spin–orbit coupling a gap in r²SCAN+rVV10 is usually too narrow, so it needn't be nearer the real one than the gap without."], "caution": "Some of these results are doubtful; see the notes after them.", "structure": {"cell": {"a": 11.604, "b": 4.088, "c": 11.766, "beta": 107.63}, "sites": [["Bi", "2e", 0.0551, 0.25, 0.1645], ["Bi", "2e", 0.3445, 0.25, 0.9042], ["Bi", "2e", 0.814, 0.25, 0.5206], ["Ac", "2e", 0.4545, 0.25, 0.3059], ["S", "2e", 0.0256, 0.25, 0.3835], ["S", "2e", 0.0996, 0.25, 0.9259], ["S", "2e", 0.3816, 0.25, 0.5353], ["S", "2e", 0.5745, 0.25, 0.8969], ["S", "2e", 0.6994, 0.25, 0.2486], ["S", "2e", 0.7572, 0.25, 0.7247]], "relaxed_in": "r²SCAN+rVV10", "starting_structure": "a calculated one from the Open Quantum Materials Database"}, "values": {"host_band_gap_eV": 2.04, "stable_charges": [1, -1], "transition_levels": [{"charges": "+1/-1", "above_valence_band_eV": 1.09, "below_conduction_band_eV": 0.95}]}, "ground_state": {"method": "r²SCAN+rVV10", "program": "our DFT code", "energy_above_hull_meV_per_atom": 0, "magnetic_order": "none"}, "notes_on_the_results": {"notes": ["Charges from +1 to −1 were calculated, in a supercell of 60 atoms whose images lie 11.6 Å apart. There, at one mean-value k-point, away from Γ, VASP relaxed eleven defect structures with PBEsol, and then, with r²SCAN+rVV10, the best at each charge that the defect held. A relaxation stops, often at its first step in the second functional, once it is predicted to gain under 4 meV more in the first or 8 meV in the second, and that gain is counted. One that runs out of steps may have up to 50 meV left. The size correction (after Kumagai and Oba) uses a static permittivity of 22 to 51 by axis. Of three sites it is on the one that is lowest at a charge of −1, by 0.03 and 0.05 eV in PBEsol. Its other charges were started only there, and on another site its levels may differ.", "VASP then ran HSE06 on three of the defect's structures and on the perfect cell, with the atoms held. Those are the states that were stable in r²SCAN or might become so, and the hybrid hasn't tested any other charge. The valence-band top is the perfect cell's highest level, moved by r²SCAN's step from its k-point to the true top, and the gap of 2.0 eV is HSE06's by our DFT code. These values leave out spin–orbit coupling, which narrows the ground state's gap by 0.62 eV.", "As the Fermi level rises through the gap, the defect's charge goes from +1 to −1. (+1/−1) lies 1.09 eV above the valence-band top and 0.95 eV below the conduction-band bottom. It takes more than one electron at once (negative U), and there the charge 0 lies 0.11 eV higher.", "Counting from the valence-band top, the study from r²SCAN+rVV10's energies, in the same gap, has (+1/−1) at 1.14 eV.", "At a charge of −1, it has 6 S at 2.75 to 3.09 Å, where Bi had 6 S at 2.70 to 3.00 Å. At a charge of +1, it has 6 S at 2.53 to 2.75 Å, where Bi had 6 S at 2.70 to 3.00 Å."]}, "run_times": {"this_property": ["Our DFT code, r²SCAN single point, 2 runs (20 atoms): 63 s (18 k-points) and 72 s (84 k-points) on 4 vCPUs (Intel Xeon).", "Our DFT code, r²SCAN single point with band energies, 3 runs (20 atoms, 18 k-points): from 47 s (bands at 35 k-points) to 75 s (bands at 67 k-points) on 4 vCPUs (Intel Xeon), summing to 3.2 min.", "Our DFT code, r²SCAN single point with band energies (20 atoms, 48 k-points, bands at 4 k-points): 26 s on 16 vCPUs (Intel Xeon).", "Our DFT code, HSE06 single point with band energies (20 atoms, 15 k-points, bands at 3 k-points): 1.9 min on 32 vCPUs (Intel Xeon).", "Our DFT code, r²SCAN DFPT Γ-point phonons, permittivity and Born charges with their ground state (20 atoms, 36 k-points, 144-point k-mesh for the field's response in a reduced basis): 36 min on 16 vCPUs (Intel Xeon).", "Our DFT code, r²SCAN DFPT permittivity and Born charges with their ground state (20 atoms, 120 k-points, 384-point k-mesh for the field's response in a reduced basis): 20 min on 16 vCPUs (Intel Xeon).", "pydefect, finite-size charge corrections, 12 runs: 2 to 3 s each on 4 vCPUs (AMD EPYC), summing to 27 s.", "Its runs, timed or not, include those on the perfect crystal, and the semilocal search for the defect's structures."]}}